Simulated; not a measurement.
{"formula": "SnVF4", "space_group": "Cmmm", "property": "magnetic ordering temperature, exchange couplings and magnons", "method": {"name": "r²SCAN+U (U = 1 eV on V) fit to collinear orders' energies, with a classical Monte Carlo", "program": "The DFT code and UppASD 6.0.2", "known_error": "On oxides and fluorides with a U it was mostly too low, and came within a quarter of the measured ordering temperature for 7 of 9 in our first test but only 1 of 11 in a second, where it gave 0.1 to 2 times the measured one, and it was far too high for a ferromagnetic iodide."}, "notes": ["These values belong to the calculated collinear order, which may well not be the real one, and another order would have others.", "The couplings are from the energies of collinear orders, with the relaxed crystal held. 18 runs were made, in cells of up to 24 atoms. The k-meshes have 30 to 64 points.", "The Curie–Weiss temperature is much rougher than an ordering temperature, and can have the wrong sign where couplings compete.", "A coupling's neighbours are the number of such pairs that an atom of its first site has, on average.", "With the same couplings, quantum spins S would have mean-field and Curie–Weiss temperatures (S + 1)/S times as large as these classical ones.", "With a U the couplings and magnons may still be too strong. Classical spins order too low, which can hide that in the temperature.", "The values leave out spin–orbit coupling.", "The remaining notes are on the crystal's structure and ground state.", "In our tests on five chlorides and bromides, the gap in r²SCAN with a U was up to 1.5 eV too narrow. We have tested no fluoride, whose gap may be several eV too narrow.", "r²SCAN+U can choose the wrong magnetic order, or give one to a crystal that really has none."], "caution": "The crystal's structure or ground state is in some doubt; see the notes after the results.", "values": {"curie_temperature_K": 9.2, "mean_field_temperature_K": 21, "curie_weiss_temperature_K": 21, "model_keeps_the_order": true, "magnon_bandwidth_meV": 6.9, "spin_wave_stiffness_meV_Å2": 5.7, "exchange_stiffness_pJ_per_m": 0.07, "mean_spins_with_what_they_induce_μB": {"V": 3.0}, "chief_couplings": [{"pair": "V–V", "distance_Å": 3.43, "neighbours": 2, "J_meV": 2.33}, {"pair": "V–V", "distance_Å": 5.22, "neighbours": 4, "J_meV": 0.13}, {"pair": "V–V", "distance_Å": 6.25, "neighbours": 8, "J_meV": 0.02}]}, "structure": {"cell": {"a": 7.308, "b": 7.466, "c": 3.43}, "sites": [["Sn", "2a", 0, 0, 0], ["V", "2c", 0.5, 0, 0.5], ["F", "4g", 0.326, 0, 0], ["F", "4j", 0, 0.2231, 0.5]], "relaxed_in": "r²SCAN+U (U = 1 eV on V)", "starting_structure": "a calculated one from the Alexandria database"}, "ground_state": {"method": "r²SCAN+U", "program": "dft", "energy_above_hull_meV_per_atom": 158, "magnetic_order": "ferromagnetic", "kind_of_order_is_decided_in_this_method": false}, "notes_on_the_results": {"notes": ["They are fitted to E = −Σ J e·e over pairs of unit vectors, so a positive J favours parallel spins. There are 6 couplings, out to 7.5 Å, which take in those of longer bonds. Of the couplings, 3 are too small to tell from none, and taken as none. The fit misses the energies by 0.05 meV per spin, where those energies span 5.2 meV per spin.", "All of one atom's couplings add up to: V +5.35 meV.", "In the model this order is stable against every small turn, so no spiral, canting or other order lies lower.", "The magnons are from linear spin-wave theory without anisotropy. Their stiffness is the geometric mean of three principal values that run from 3.0 to 19 meV Å².", "The remaining notes are on the crystal's structure and ground state.", "The magnetic order is undecided, since the lowest states are too close to rank with confidence.", "The gap depends on the order: in r²SCAN+U and on the same k-points, another state, with opposed spins and no net moment, has a gap that is 0.08 eV wider."]}, "run_times": {"this_property": ["r²SCAN+U single point, 14 runs (spin-polarised): from 11 s (12 atoms, 50 k-points) to 29 s (24 atoms, 36 k-points) on 4 vCPUs (Intel Xeon), summing to 4.0 min.", "r²SCAN+U single point, 4 runs (24 atoms, 30 k-points, spin-polarised): 4 to 14 s each on 16 vCPUs, summing to 44 s.", "UppASD, classical Heisenberg Monte Carlo temperature scan with the model's ground state and spin waves (1 spin and 7 couplings per cell, supercells of some thousands of spins): 14 s on 16 vCPUs (Intel Xeon).", "Together these used 31 vCPU-minutes."]}}